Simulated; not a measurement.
{"material": "A free film of rock salt (Fm-3m) AlN with (100) faces, 12 layers of cations thick, at its crystal's own lattice, bare", "series": ["A free film of rock salt (Fm-3m) AlN with (100) faces, at its crystal's own lattice, bare. What changes is the thickness.", "A free film of a compound in the phase rock salt (Fm-3m) with (100) faces, 12 layers of cations thick, at its crystal's own lattice, bare. What changes is the compound."], "method": "Plane-wave PAW DFT in VASP 6.6.1, with static nuclei and a 600 eV cutoff, on a neutral periodic film of Al12N12 with 14 Å of vacuum and a dipole correction. It was cut from the crystal's r²SCAN+rVV10 structure (indexed on a cell of 4.030, 4.030 and 4.030 Å at 90.0°, 90.0° and 90.0°), with a face of 2.850 × 2.850 Å at 90.0°. Energies are on a 3×5 k-mesh that is shifted off Γ. Levels are on a 6×6 one with Γ, which can miss a band's edge, and so are HSE06's energies, as differences from r²SCAN+rVV10's. One-shot HSE06 is HSE06's energy and levels on r²SCAN+rVV10's orbitals, without self-consistency. There is no vibrational energy, substrate or electrode. The learned potential PET-MAD, with an electrostatic term of ours, relaxed 109 arrangements of a face on 1 cut between the layers of cations, with the inside held, and then 10 whole films. With its steps, r²SCAN+rVV10 relaxed 1 structure. No larger cell was searched, and no other phase unless the film fell into it. Every atom was free, with no symmetry. The other functionals' values are single points on that structure and on its crystal's. By our own marks, a film keeps its phase if at most a twentieth of its middle layers' bonds break, as few are new, and as vectors they lie within 0.35 Å of the crystal's on average. A bond that moves by over 1.2 Å counts as broken.", "known_errors": ["r²SCAN+rVV10's bare surface energies, as means over Wulff shapes, against 17 measured on oxides, nearly all by calorimetry on powders: 28% off on average (our mark is 25%), and 7 are too large in size; the changes between them are 79% off (mark 50%), and 37 of 49 go the right way. This missed our marks. The measurements disagree too: monoclinic ZrO2 has 3.45 J/m² by its heat of solution (Radha et al., 2009), and 1.93 by that of adsorbing water (Drazin and Castro, 2015).", "r²SCAN+rVV10's shifts of the outer atoms, against 18 from diffraction on TiO2, Al2O3, MgO and ZnO: 64% off on average (our mark is 40%), and 12 are too large in size; 16 of 18 have the right sign. This missed our marks.", "The crystals' ionisation energies in HSE06, one-shot or self-consistent, against 9 from photoemission on oxides and GaN: 7% off on average (our mark is 10%), and 3 are too large in size; the changes between them are 71% off (mark 50%), and 24 of 27 go the right way. This missed our marks.", "A search with twice the effort, from another seed, found a lower form, by over 0.02 J/m², in 0 of 40 bare films that keep their phase. The largest gain was 0.00 J/m², or 0% of their mean surface energy.", "The records give the forms so found, but a film with no such start may have missed as much.", "In PBEsol, Quantum ESPRESSO's energies for each area differ from VASP's by 1.1% on average, in 82 of our bare films.", "On average over the 39 of our bare AlN films that had both, one-shot HSE06 differs from self-consistent HSE06 by 0.2% in the energy for each area, +0.12 eV (+1.9%) in the ionisation energy and +0.01 eV (+0.3%) in the gap."], "thickness_at_the_crystal's_density_nm": 2.42, "r²SCAN+rVV10_phase": "Of the 36 bonds that its middle has as cut, it has broken 0, and it has made 0 new. As vectors they lie 0.00 Å from the crystal's. The coordination there is 6.0. So it keeps its phase.", "energies": {"about": "The film's energy over that of its crystal, for the area of its two faces, so it's their mean.", "surface_energy_J_per_m2": {"r²SCAN+rVV10": 1.812, "r²SCAN": 1.537, "PBEsol": 1.509, "LDA": 1.708, "one-shot HSE06": 1.486, "spread_as_percent_of_the_main_value": 18}, "the_compound's_usual_phase": "wurtzite (P6₃mc)", "the_film's_energy_over_that_phase's_crystal_meV_per_cation": {"r²SCAN+rVV10": 442.2, "r²SCAN": 460.9, "PBEsol": 334.6, "LDA": 332.3, "one-shot HSE06": 439.9}, "its_own_crystal's_part_of_that_meV_per_cation": {"r²SCAN+rVV10": 289.1, "r²SCAN": 331.0, "PBEsol": 207.2, "LDA": 188.1, "one-shot HSE06": 314.4}}, "r²SCAN+rVV10_stress": {"about": "The film's stress beyond its crystal's, as the mean of its two faces. It's positive where a face would shrink, and x is along the cell's first axis.", "surface_stress_N_per_m": {"xx": 6.26, "yy": 6.26, "xy": 0.0}}, "levels_eV": {"the_top's_vacuum_over_the_bottom's": {"r²SCAN+rVV10": 0.0, "r²SCAN": 0.0, "PBEsol": 0.0, "LDA": 0.0}, "about_the_edges": "Against the vacuum beside each face. The film's own edges are its last filled and first empty levels, wherever in the film they lie. The crystal's edges are those of the bulk, placed by the mean potential at the middle layers' cations, so they leave out surface states and confinement.", "the_film's_own_edges": {"r²SCAN+rVV10": {"top": {"ionisation_energy": 4.89, "electron_affinity": 1.11}, "bottom": {"ionisation_energy": 4.89, "electron_affinity": 1.11}, "gap": 3.77}, "one-shot HSE06": {"top": {"ionisation_energy": 5.44, "electron_affinity": 1.05}, "bottom": {"ionisation_energy": 5.45, "electron_affinity": 1.05}, "gap": 4.4}}, "the_crystal's_edges": {"r²SCAN+rVV10": {"top": {"ionisation_energy": 4.85, "electron_affinity": -0.71}, "bottom": {"ionisation_energy": 4.85, "electron_affinity": -0.71}, "gap": 5.56}, "one-shot HSE06": {"top": {"ionisation_energy": 5.4, "electron_affinity": -0.58}, "bottom": {"ionisation_energy": 5.41, "electron_affinity": -0.58}, "gap": 5.98}}}, "r²SCAN+rVV10_structure": {"about": "Coordinations are Hoppe's effective ones, with their weighted bond lengths. An anion's charge is Bader's, with its hydrogens'. A face's anions are those down to 1.2 Å under its outer layer of cations.", "space_group_within_0.05_A": "P4/nmm", "its_cut_leaves_two_like_faces": true, "the_crystal": {"coordination": 6.0, "bond_A": 2.015, "bader_charge_e": 2.47, "anions": ["1 N on 6 cations at 2.01 Å, -2.47 e"]}, "layers_of_cations_from_the_top": {"coordination": [5.0, 6.0, 6.0, 6.0, 6.0, 6.0, 6.0, 6.0, 6.0, 6.0, 6.0, 5.0], "bond_A": [2.011, 2.022, 2.014, 2.015, 2.015, 2.015, 2.015, 2.015, 2.015, 2.014, 2.022, 2.011], "bader_charge_e": [2.44, 2.47, 2.47, 2.47, 2.47, 2.47, 2.47, 2.47, 2.47, 2.47, 2.47, 2.44]}, "spacings_between_them_A": [1.98, 2.024, 2.014, 2.016, 2.016, 2.016, 2.016, 2.016, 2.014, 2.024, 1.98], "their_changes_from_the_crystal's_percent": [-1.7, 0.4, 0.0, 0.1, 0.1, 0.1, 0.1, 0.1, 0.0, 0.4, -1.7], "each_face's_anions_and_any_foreign_ones_inside": {"top": ["1 N on 5 cations at 2.02 Å, -2.43 e"], "bottom": ["1 N on 5 cations at 2.02 Å, -2.43 e"]}, "cell_A": [[2.85, 0.0, 0.0], [0.0, 2.85, 0.0], [0.0, 0.0, 36.3]], "fractional_positions": {"N": "0.4963 0.5023 0.8066; 0.9963 0.0023 0.7498; 0.4963 0.5023 0.6944; 0.9962 0.0022 0.6388; 0.4961 0.5021 0.5833; 0.9960 0.0020 0.5278; 0.4959 0.5019 0.4722; 0.9958 0.0018 0.4167; 0.4957 0.5017 0.3612; 0.9956 0.0017 0.3056; 0.4955 0.5016 0.2502; 0.9954 0.0016 0.1934", "Al": "0.9963 0.0024 0.8046; 0.4963 0.5023 0.7501; 0.9963 0.0023 0.6943; 0.4963 0.5022 0.6388; 0.9962 0.0021 0.5833; 0.4961 0.5020 0.5278; 0.9960 0.0019 0.4722; 0.4958 0.5018 0.4167; 0.9957 0.0017 0.3612; 0.4956 0.5016 0.3057; 0.9955 0.0016 0.2499; 0.4954 0.5016 0.1954"}}, "run_times": ["a crystal's r²SCAN+rVV10 relaxation in VASP, with steps from PET-MAD, 2 runs (2 to 4 atoms): 84 to 162 s each on 8 vCPUs (AMD EPYC).", "a search of the faces with the learned potential PET-MAD, 2 runs (24 atoms): 52 to 100 s each on 16 vCPUs (AMD EPYC).", "a film's r²SCAN+rVV10 relaxation in VASP, with steps from PET-MAD (24 atoms): 396 s on 16 vCPUs (AMD EPYC).", "a film's single points in VASP, in r²SCAN+rVV10, r²SCAN, PBEsol and the LDA, with Bader's charges by critic2 (24 atoms): 294 s on 16 vCPUs (AMD EPYC).", "a film's one-shot HSE06 single point in VASP, after one in r²SCAN+rVV10 (24 atoms): 274 s on 16 vCPUs (Intel Xeon).", "a crystal's single points in VASP, in r²SCAN+rVV10, r²SCAN, PBEsol and the LDA, with Bader's charges by critic2, 3 runs (2 to 4 atoms): 86 to 229 s each on 8 vCPUs (AMD EPYC).", "a crystal's one-shot HSE06 single point in VASP, after one in r²SCAN+rVV10, 3 runs (2 to 4 atoms): 55 to 73 s each on 8 vCPUs (AMD EPYC)."]}